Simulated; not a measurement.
{"formula": "Ca2PbBr6", "space_group": "C2/m", "property": "one free layer's structure and bands, and the energy to peel it off the crystal", "method": {"name": "r²SCAN+rVV10, with HSE06 for the gap that is marked so", "program": "dft", "known_error": "In our tests its exfoliation energies lay within the wide scatter of measurements for three crystals and 35% under the one measurement for a fourth, the gaps of 11 monolayers were on average a fifth narrower than tunnelling spectra give on a substrate (which itself narrows them), and the ionisation energies of three dichalcogenides were within 0.15 eV of the usual values on a substrate, so that with the narrow gaps their affinities came out 0.4 to 0.6 eV too large, while wide-gap BN's ionisation energy was 1.5 eV too small. Those tests were all without HSE06."}, "notes": ["Here k is in the reciprocal vectors of the layer's cell.", "The layer's other figures leave out spin–orbit coupling.", "The shortest contact between the crystal's layers is Br–Br.", "The layer was relaxed with about 14 Å of vacuum between its images, keeping its symmetry, and wasn't tested for distortions or unstable vibrations. Its cell is converged to about 0.3% by its stress, with any steps made between relaxations in fixed cells.", "The space group and the ground state are the bulk crystal's, as are the sizes of the errors in the later notes, though their warnings about the method hold for the layer too.", "The remaining notes are on the crystal's structure and ground state.", "Without spin–orbit coupling, the gap in r²SCAN+rVV10 of a halide of Tl or Pb is typically about 10% too narrow.", "With spin–orbit coupling a gap in r²SCAN+rVV10 is usually too narrow, so it needn't be nearer the real one than the gap without."], "caution": "Some of these results are doubtful; see the notes after them.", "structure": {"free_layer": {"layer_group_in_its_standard_setting": "c2/m11", "cell": {"a": 4.26, "b": 11.377, "gamma": 100.79}, "columns": ["element", "x", "y", "height_Å"], "atoms": [["Ca", 0.6682, 0.3364, -0.001], ["Ca", 0.3318, 0.6636, 0.001], ["Pb", 0.0, 0.0, 0.0], ["Br", 0.5617, 0.1235, -1.652], ["Br", 0.8844, 0.7687, -1.59], ["Br", 0.2225, 0.445, -1.552], ["Br", 0.7775, 0.555, 1.552], ["Br", 0.1156, 0.2313, 1.59], ["Br", 0.4383, 0.8765, 1.652]], "relaxed_in": "r²SCAN+rVV10"}, "bulk_crystal": {"cell": {"a": 17.56, "b": 4.281, "c": 8.016, "beta": 96.21}, "sites": [["Ca", "4i", 0.3323, 0, 0.6618], ["Pb", "2a", 0, 0, 0], ["Br", "4i", 0.172, 0, 0.0943], ["Br", "4i", 0.1673, 0, 0.5836], ["Br", "4i", 0.4975, 0, 0.7333]], "relaxed_in": "r²SCAN+rVV10", "starting_structure": "a calculated one from the Alexandria database"}}, "values": {"exfoliation_energy_meV_per_Å2": 10.2, "exfoliation_energy_meV_per_atom": 55, "layer_band_gap_eV": 4.1, "layer_gap_is_direct": null, "layer_least_direct_gap_eV": 4.18, "layer_least_direct_gap_at": "k = (0, 0.5)", "layer_band_gap_hse06_eV": 4.56, "layer_band_gap_with_spin_orbit_eV": 3.43, "layer_ionisation_energy_eV": 7.33, "layer_electron_affinity_eV": 3.23, "layer_magnetic_order": "none", "layer_thickness_between_outermost_nuclei_Å": 3.3, "layer_strain_when_freed_percent": -0.5, "layer_spacing_in_the_crystal_Å": 6.23, "shortest_contact_between_layers_Å": 3.75}, "ground_state": {"method": "r²SCAN+rVV10", "program": "dft", "energy_above_hull_meV_per_atom": 13, "magnetic_order": "none"}, "notes_on_the_results": {"notes": ["The layer's gap comes out indirect, with its valence top at a point near k = (0.2, −0.1) and its conduction bottom at Γ, but by under 0.1 eV, too little for the method to settle.", "In HSE06, by the DFT code, at the same positions and without spin–orbit coupling, the layer's gap is 4.56 eV, direct or nearly so. The crystal's gap in HSE06 is 4.29 eV.", "In the DFT code's r²SCAN+rVV10, the layer's gap is 3.43 eV with spin–orbit coupling and 4.10 eV without."]}, "run_times": {"this_property": ["r²SCAN+rVV10 single point, 15 runs (9 atoms): from 13 s (60 k-points) to 26 s (12 k-points, cell with vacuum) on 4 vCPUs (Intel Xeon), summing to 3.9 min.", "r²SCAN+rVV10 relaxation in a fixed cell, 4 runs (9 atoms, 12 k-points, cell with vacuum): from 6 s to 12 s (both of those: 4 steps) on 16 vCPUs, summing to 35 s.", "r²SCAN+rVV10 single point with band energies, 4 runs (9 atoms, 12 k-points, cell with vacuum): from 9 s to 11 s (both of those: bands at 37 k-points) on 16 vCPUs (AMD EPYC), summing to 39 s.", "HSE06 single point with band energies (9 atoms, 10 k-points, bands at 3 k-points, cell with vacuum): 16 s on 32 vCPUs (AMD EPYC).", "HSE06 single point with band energies (9 atoms, 25 k-points, bands at 4 k-points): 11 s on 16 vCPUs (AMD EPYC).", "r²SCAN+rVV10+SOC single point with band energies, 2 runs (9 atoms, 10 k-points, cell with vacuum): 16 s (with a search for the band edges over many further k-points) and 20 s (bands at 12 k-points) on 16 vCPUs (Intel Xeon).", "Together these used 57 vCPU-minutes."]}}